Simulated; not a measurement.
{"fragment": "SiH2Cl2", "formula": "SiH2Cl2", "covered_by": "F*, 16 in the cell, or 10.2 a nm²", "face": "IrSi(011)", "about": "Part of a network of reactions for the thermal atomic layer deposition of IrSi on itself. The slab was cut from the crystal at rev-vdW-DF2's lattice (a = 5.556, b = 3.295, c = 6.265 Å), and is 7.4 Å thick, with its lowest 50% of atoms held and Si outermost. In rev-vdW-DF2 it had the lowest surface energy, by only 1 to 3%, of 38 endings of 9 low-index faces that aren't polar, each in its smallest cell, at chemical potentials midway between those of the film's equilibria with its two neighbouring solids. In rev-vdW-DF2's tests of this slab with Cl, CO and an adatom, a finer k-mesh than the energies' moved an energy of adsorption by up to 0.03 eV (1.6%), and more held layers by 0.07 eV (4.1%), where the percentages are of those energies' mean size.", "method": "Plane-wave PAW DFT in our DFT code. rev-vdW-DF2 made the structures and vibrations, from starts that learned potentials proposed, and r²SCAN+rVV10, optB88-vdW and RPBE are single points on those structures. optB88-vdW is close kin to rev-vdW-DF2, so their agreement shows little. RPBE has no dispersion, so it binds large fragments too weakly, to the slab and to each other. A star marks what is adsorbed. Energies are electronic, with no zero-point energy unless they say so. PET-MAD ran with D3 dispersion. The slab is Ir48Si48, with its lowest 48 atoms held, in a cell of 1.57 nm² by 25 Å, with a dipole correction. Its k-mesh is 2×2 shifted for structures and 2×2 shifted for energies, which are extrapolated from a Gaussian smearing of 0.2 eV. Each energy had a search for lower electronic states. rev-vdW-DF2's also tested for a magnet, and the other methods have spin only where it found one. In a bond or a structure the slab's atoms are marked (s) and the layer's (l), and z is from the slab's highest atom under the layer alone. Atoms count as bonded within 1.22 times the sum of their covalent radii plus 0.1 Å, and hollows of different stacking aren't told apart. Wavenumbers are with the slab held still, so by the reduced mass the stretch of a bond to one of its atoms is too low, by up to about half where that atom is much the lighter. The layer is held still too, so the stretch of a heavy atom's bond to one of its light atoms can be several times too low. The layer's copies are spectators, and whatever the equation names is added to them. Every structure has that same count, which stay whole on the slab but are arranged anew, and its energy is taken against the layer alone, as its own search arranged it, which needn't be the lowest way. What is added can squeeze the spectators into the rest of a small cell, which can cost more than on a wide face at this coverage. Only a metal atom that is added, bare or in a complex, may bond to spectators, and not if one of its ligands is their like. Any other bond to one counts as another species, and so as another step. Whether such a layer would form, or last at a process's temperature, isn't tested here.", "the_layer_alone_in_rev-vdW-DF2": {"copies_by_their_bonds": {"F to 1 Si": 14, "F to 1 Ir and 1 Si": 2}, "it_rebuilds_the_face": "It moves atoms of the slab by up to about 1.5 Å."}, "known_errors": ["Against 9 binding energies of H, O and small molecules on Ru, Rh and Ir, derived from measurements, the mean absolute error was 0.33 eV (29% of the mean size) in rev-vdW-DF2, 0.49 (43%) in r²SCAN+rVV10, 0.33 (29%) in optB88-vdW and 0.29 (25%) in RPBE. In rev-vdW-DF2, all of them were too strong. RPBE's error is mostly that of NH₃ and two alkanes, which it binds too weakly or not at all. In rev-vdW-DF2, 7 differences between them of over 0.2 eV (0.61 on average) were 25% off, and 100% had the right sign. So rev-vdW-DF2 missed our pass mark (0.2 eV and 25%, with differences under 50% off and 85% right in sign). Trends between faces are barely tested. No measured case had a halogen, a precursor or a large ligand, or was on Mo or a compound.", "That check is of clean faces. Among spectators only two values were checked, water's binding among O on Ru and CO's barrier to burning among O on Rh (with 0.44 of a layer, against the measured 0.5), and the mean absolute error was 0.18 eV (20% of the mean size) in rev-vdW-DF2, 0.33 (37%) in r²SCAN+rVV10, 0.18 (21%) in optB88-vdW and 0.27 (30%) in RPBE. These are too few for a pass.", "A lower arrangement may exist. A fragment that is no step's reactant has seldom had such a start.", "Of 161 random states and tops on covered faces, a search twice as long from another seed found one lower by over 0.1 eV for 29 (18%), by 1.12 eV at most, and only a higher one for 25. It found one for 1 of the 2 that had none.", "In 14 random cases with no spin in the narrower cells, VASP's r²SCAN+rVV10 gave the saddles' heights over their two ends within 0.008 eV of this program's on average (1.0% of their mean size), and 0.04 eV at worst."], "search": "The learned potential PET-MAD relaxed 112 starts, and then 96 changes to the lowest. The starts brought the free molecule down onto the layer or into a hole in it, or took its poses from the clean face, so a lower form may lie behind a barrier. Some were set aside, as one of the slab's atoms left its site (10 starts); a spectator rose out of contact with the slab (5 starts); it broke up (5 starts); it bonded to a spectator (1 start). Another learned potential relaxed the lowest again. DFT relaxed 5 of the proposed structures.", "reaction": "SiH2Cl2(g) → SiH2Cl2*", "its_energy_eV": {"covered": {"r²SCAN+rVV10": -0.19, "optB88-vdW": -0.19, "RPBE": 0.93, "signs": "differ, but only by RPBE's"}, "clean": {"rev-vdW-DF2": -0.44, "r²SCAN+rVV10": -0.51, "optB88-vdW": -0.49, "RPBE": 0.24}}, "rise_from_the_clean_face_eV": {"r²SCAN+rVV10": 0.32, "optB88-vdW": 0.3, "RPBE": 0.69, "signs": "agree"}, "in_rev-vdW-DF2": {"bonded": "H to 1 Ir", "bonded_on_the_clean_face": "no bond to the slab", "bonds_to_the_slab_Å": {"H4–Ir(s)": [1.98]}, "own_bonds_Å": {"Cl1–Si2": 2.03, "Si2–H3": 1.47, "Si2–H4": 1.59, "Si2–Cl5": 2.03}, "bader_charge_e": 0.18, "bader_charges_e": {"Cl1": -0.7, "Si2": 2.7, "H3": -0.59, "H4": -0.54, "Cl5": -0.69}, "work_function_eV": {"the_layer_alone": 6.95, "with_it": 6.65}, "wavenumbers_cm-1": "33 63 67 80 90 167 195 518 593 599 677 804 834 1618 2284", "to_the_nearest_spectators_Å": ["H3–F(l) 2.40", "Cl5–F(l) 2.99", "Cl1–F(l) 3.11"], "structure_Å": "Cl1 0.00 0.00 2.36; Si2 0.64 1.89 1.97; H3 -0.49 2.83 1.99; H4 1.24 1.89 0.51; Cl5 2.06 2.50 3.28; Ir(s) 1.73 1.88 -1.41; F(l) -1.75 4.76 1.33; F(l) 4.04 2.04 1.07; F(l) -2.51 -0.78 0.69"}, "notes": ["SiH2Cl2* is bound differently on the clean face (no bond to the slab), so the two faces' values are of unlike states."], "doubts": ["Some of these results are doubtful; see the notes after them."], "notes_on_the_results": {"doubts": ["SiH2Cl2*, with the layer, moves an atom of the slab by about 2.04 Å, so it doesn't simply lie on the face as that was cut.", "In rev-vdW-DF2 1 of 5 starts of SiH2Cl2* didn't stay as they were. The lowest of those moved an atom of the surface by 2.4 Å, 0.40 eV above the given state.", "On PET-MAD 13 of 112 starts of SiH2Cl2* broke up, so it may split where it reaches the slab, as most of those starts put it in a ready hole in the layer. Its state is only the lowest that stayed whole.", "In rev-vdW-DF2 1 of 5 starts of SiH2Cl2* on the clean face didn't stay as they were. The lowest of those became SiHCl* + Cl* + H*, 1.90 eV below the given state, which may be short-lived."]}, "run_times": ["a search for a fragment's layers with the learned potential PET-MAD (120 atoms): 2,787 s on 16 vCPUs (AMD EPYC).", "anneals by molecular dynamics, and relaxations with a learned potential, and not DFT (112 atoms): 114 s on one shared H100.", "relaxations with a learned potential, and not DFT, 2 runs (112 to 117 atoms): 1 to 2 s each on one shared H100.", "rev-vdW-DF2 relaxation of a slab in our DFT code, 10 runs (112 to 117 atoms): 133 to 946 s each on 16 vCPUs (AMD EPYC, Intel Xeon).", "rev-vdW-DF2 single point on a slab in our DFT code, with a search for lower electronic states, 6 runs (112 to 117 atoms): 34 to 579 s each on 16 vCPUs (AMD EPYC, Intel Xeon).", "a search for a fragment's poses with the learned potential PET-MAD (101 atoms): 698 s on 16 vCPUs (AMD EPYC).", "a search for a fragment's poses among spectators with the learned potential PET-MAD (117 atoms): 1,152 s on 16 vCPUs (AMD EPYC).", "r²SCAN+rVV10 single point on a slab in our DFT code, with a search for lower electronic states, 3 runs (112 to 117 atoms): 140 to 182 s each on 16 vCPUs (AMD EPYC).", "optB88-vdW single point on a slab in our DFT code, with a search for lower electronic states, 3 runs (112 to 117 atoms): 45 to 97 s each on 16 vCPUs (AMD EPYC, Intel Xeon).", "RPBE single point on a slab in our DFT code, with a search for lower electronic states, 3 runs (112 to 117 atoms): 30 to 95 s each on 16 vCPUs (AMD EPYC, Intel Xeon).", "rev-vdW-DF2 force constants of an adsorbate by finite differences in our DFT code (117 atoms): 1,148 s on 16 vCPUs (Intel Xeon)."]}